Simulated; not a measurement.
{"formula": "SnSb3Se6", "space_group": "P2_1/m", "property": "Bader charges", "method": {"name": "r²SCAN+rVV10, with Bader's analysis of the density", "program": "our DFT code", "known_error": "In our tests on over 100 crystals, our DFT code's and VASP's mean charges of an element differed by 0.01 e in the median, and by about 0.3 e at most, in perchlorates, where our DFT code's match a calculation with all the electrons."}, "notes": ["Sites are numbered by element in the order of the structure's list, and are given only where an element's atoms differ by 0.05 e or more.", "A Bader charge is not an oxidation state: in a salt it's usually smaller, and in an alloy it also counts how the atoms share the space.", "Our own script averages the atoms' charges, and gives any maximum of the density on a bond between two like atoms of a non-metal or metalloid to those atoms.", "Electrons between the atoms, as in an electride, count as an atom's unless the density has a maximum there.", "The values leave out spin–orbit coupling."], "caution": "The crystal's structure or ground state is in some doubt; see the notes after the results.", "values": {"mean_charges_e": {"Sn": 0.97, "Sb": 1.02, "Se": -0.67}, "charges_of_unlike_sites_e": {"Sb1": 1.06, "Sb2": 1.02, "Sb3": 0.99, "Se1": -0.78, "Se2": -0.63, "Se3": -0.68, "Se4": -0.66, "Se5": -0.69, "Se6": -0.61}, "mean_basin_volumes_Å3": {"Sn": 23.6, "Sb": 22.4, "Se": 30.8}}, "structure": {"cell": {"a": 11.835, "b": 3.934, "c": 12.403, "beta": 107.55}, "sites": [["Sn", "2e", 0.1711, 0.25, 0.4837], ["Sb", "2e", 0.3519, 0.25, 0.9494], ["Sb", "2e", 0.587, 0.25, 0.6411], ["Sb", "2e", 0.9455, 0.25, 0.1751], ["Se", "2e", -0.0079, 0.25, 0.6274], ["Se", "2e", 0.1324, 0.25, 0.9861], ["Se", "2e", 0.246, 0.25, 0.2883], ["Se", "2e", 0.567, 0.25, 0.8829], ["Se", "2e", 0.6113, 0.25, 0.4346], ["Se", "2e", 0.7431, 0.25, 0.2217]], "relaxed_in": "r²SCAN+rVV10", "starting_structure": "a calculated one from the Alexandria database"}, "ground_state": {"method": "r²SCAN+rVV10", "program": "our DFT code", "energy_above_hull_meV_per_atom": 59, "magnetic_order": "none"}, "notes_on_the_results": {"notes": ["The remaining notes are on the crystal's structure and ground state.", "Started from a learned potential's guess instead, DFT relaxes the crystal into another form, with space group P2_1/m and 27.67 Å³ per atom, which is 16 meV per atom lower, and which the energy above the hull doesn't count."]}, "run_times": {"this_property": ["Our DFT code, r²SCAN+rVV10 single point with Bader charges (20 atoms, 168 k-points): 42 s on 16 vCPUs (AMD EPYC)."]}}